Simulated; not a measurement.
{"formula": "La6TaO12", "space_group": "R-3", "property": "phonon spectrum", "method": {"name": "harmonic phonons by finite displacements in r²SCAN", "program": "The DFT code for the forces and phonopy 4.13 for the interpolation, with our own scripts for the force constants and sums", "known_error": "In our tests on crystals that r²SCAN makes magnetic metals, the highest optical frequency at Γ, without any longitudinal shift, was typically 4% from the measured one and at worst 19% (12 crystals), but it gave a stable ferromagnet (hcp Co) a large imaginary mode in two programs."}, "notes": ["The force constants are from frozen waves at 4 distinct wavevectors, on a superlattice that is at least 13 Å across.", "The electrons are smeared by 0.15 eV, which weakens any anomaly that comes from the Fermi surface.", "The sums over the modes are given whether or not the crystal survives to each temperature, and leave out anharmonicity, thermal expansion, the electrons' part and the spins' part.", "The k-points can move a metal's low modes far: in our tests a denser mesh raised one by half in one metal, and made a large imaginary one real in another.", "The spectrum is that of this magnetic state, and weak moments that the real metal lacks could hide an instability.", "An instability that the Fermi surface causes between the calculated wavevectors could be missed, as could a weak one to a uniform strain.", "The Debye temperature is that of a Debye spectrum with the same mean frequency, and can lie far from the usual one, which rests on the sound waves.", "The dispersion's lines are in the reciprocal axes of the conventional cell, and run from Γ up to the wave that doubles the primitive cell. A point with * is interpolated, which is least sure for the lowest branches, and can make a real mode imaginary.", "Wavevectors q are in the reciprocal axes of the conventional cell. After ≡ comes the shortest equivalent one.", "The values leave out spin–orbit coupling.", "The remaining notes are on the crystal's structure and ground state.", "r²SCAN can give a metal moments that are too large, or that the real one lacks, and can choose the wrong order."], "caution": "Some of these results are doubtful; see the notes after them.", "values": {"has_imaginary_modes": false, "highest_frequency_cm-1": 696, "optical_frequencies_at_gamma_cm-1": [86, 86, 96, 108, 108, 108, 108, 110, 115, 119, 119, 133, 146, 149, 149, 154, 154, 172, 200, 200, 216, 216, 218, 244, 255, 255, 260, 260, 270, 275, 278, 278, 282, 282, 302, 318, 318, 335, 345, 357, 367, 382, 382, 400, 425, 425, 453, 453, 465, 494, 494, 536, 536, 696], "frequencies_at_zone_boundary_cm-1": {"q = (1/2, 0, 1/2)": [53, 60, 69, 74, 76, 86, 89, 95, 106, 106, 114, 116, 122, 128, 133, 139, 147, 153, 154, 167, 168, 196, 210, 214, 219, 224, 239, 252, 254, 264, 264, 265, 269, 277, 291, 294, 301, 305, 313, 333, 336, 345, 352, 357, 362, 378, 395, 412, 433, 444, 452, 461, 502, 512, 523, 532, 696], "q = (0, 1/2, 1)": [64, 65, 70, 73, 74, 85, 89, 93, 99, 107, 112, 120, 124, 131, 138, 141, 144, 146, 153, 155, 169, 196, 198, 213, 215, 225, 235, 247, 255, 257, 261, 271, 273, 282, 285, 288, 294, 299, 313, 317, 341, 346, 364, 370, 374, 378, 398, 408, 431, 444, 449, 462, 504, 522, 523, 525, 694], "q = (0, 0, 3/2) ≡ (0, 1, 1/2)": [76, 76, 78, 78, 78, 94, 94, 100, 103, 103, 108, 109, 115, 115, 140, 140, 142, 142, 153, 154, 172, 193, 193, 196, 217, 217, 242, 242, 254, 254, 254, 270, 270, 279, 279, 288, 302, 302, 312, 317, 317, 337, 375, 375, 402, 404, 426, 426, 426, 431, 431, 468, 505, 505, 530, 530, 694]}, "dispersion_cm-1": {"(ζ, 0, 0)": {"ζ = 0": [0, 0, 0, 86, 86, 96, 108, 108, 108, 108, 110, 115, 119, 119, 133, 146, 149, 149, 154, 154, 172, 200, 200, 216, 216, 218, 244, 255, 255, 260, 260, 270, 275, 278, 278, 282, 282, 302, 318, 318, 335, 345, 357, 367, 382, 382, 400, 425, 425, 453, 453, 465, 494, 494, 536, 536, 696], "ζ = 3/4*": [54, 66, 72, 73, 79, 86, 92, 95, 102, 109, 114, 116, 119, 122, 135, 142, 149, 150, 153, 156, 170, 194, 199, 202, 220, 225, 244, 248, 253, 255, 260, 269, 273, 280, 285, 288, 292, 302, 316, 319, 337, 339, 365, 377, 378, 381, 399, 410, 423, 446, 454, 460, 501, 512, 524, 534, 695], "ζ = 3/2": [64, 65, 70, 73, 74, 85, 89, 93, 99, 107, 112, 120, 124, 131, 138, 141, 144, 146, 153, 155, 169, 196, 198, 213, 215, 225, 235, 247, 255, 257, 261, 271, 273, 282, 285, 288, 294, 299, 313, 317, 341, 346, 364, 370, 374, 378, 398, 408, 431, 444, 449, 462, 504, 522, 523, 525, 694]}, "(ζ, ζ, 0)": {"ζ = 0": [0, 0, 0, 86, 86, 96, 108, 108, 108, 108, 110, 115, 119, 119, 133, 146, 149, 149, 154, 154, 172, 200, 200, 216, 216, 218, 244, 255, 255, 260, 260, 270, 275, 278, 278, 282, 282, 302, 318, 318, 335, 345, 357, 367, 382, 382, 400, 425, 425, 453, 453, 465, 494, 494, 536, 536, 696], "ζ = 1/3*": [44, 52, 75, 81, 83, 87, 91, 100, 101, 104, 111, 118, 119, 125, 136, 138, 147, 151, 156, 160, 167, 198, 199, 210, 218, 229, 242, 246, 251, 257, 262, 269, 271, 281, 288, 292, 297, 304, 312, 322, 343, 350, 356, 360, 370, 375, 396, 407, 433, 446, 455, 461, 502, 510, 526, 534, 695], "ζ = 1/2": [64, 65, 70, 73, 74, 85, 89, 93, 99, 107, 112, 120, 124, 131, 138, 141, 144, 146, 153, 155, 169, 196, 198, 213, 215, 225, 235, 247, 255, 257, 261, 271, 273, 282, 285, 288, 294, 299, 313, 317, 341, 346, 364, 370, 374, 378, 398, 408, 431, 444, 449, 462, 504, 522, 523, 525, 694]}, "(0, 0, ζ)": {"ζ = 0": [0, 0, 0, 86, 86, 96, 108, 108, 108, 108, 110, 115, 119, 119, 133, 146, 149, 149, 154, 154, 172, 200, 200, 216, 216, 218, 244, 255, 255, 260, 260, 270, 275, 278, 278, 282, 282, 302, 318, 318, 335, 345, 357, 367, 382, 382, 400, 425, 425, 453, 453, 465, 494, 494, 536, 536, 696], "ζ = 3/4*": [52, 52, 74, 74, 78, 84, 86, 86, 109, 109, 110, 121, 129, 129, 132, 144, 146, 146, 155, 155, 176, 198, 198, 208, 224, 224, 243, 243, 256, 256, 259, 274, 274, 274, 286, 294, 294, 294, 318, 325, 325, 337, 374, 374, 379, 398, 398, 403, 419, 430, 455, 455, 508, 508, 527, 527, 696], "ζ = 3/2": [76, 76, 78, 78, 78, 94, 94, 100, 103, 103, 108, 109, 115, 115, 140, 140, 142, 142, 153, 154, 172, 193, 193, 196, 217, 217, 242, 242, 254, 254, 254, 270, 270, 279, 279, 288, 302, 302, 312, 317, 317, 337, 375, 375, 402, 404, 426, 426, 426, 431, 431, 468, 505, 505, 530, 530, 694]}}, "density_of_states": {"bin_width_cm-1": 40, "percent_of_modes": [1, 7, 15, 12, 5, 7, 13, 10, 6, 7, 4, 5, 4, 3, 0, 0, 0, 2]}, "mean_frequency_cm-1": 260, "mean_frequency_by_element_cm-1": {"La": 122, "Ta": 148, "O": 338}, "debye_temperature_of_the_mean_frequency_K": 499, "widest_gap_cm-1": 157, "branch_groups": [{"branches": 21, "range_cm-1": [0, 177], "kinetic_energy_percent": {"La": 80, "Ta": 11}}, {"branches": 31, "range_cm-1": [193, 468], "kinetic_energy_percent": {"O": 94}}, {"branches": 4, "range_cm-1": [494, 537], "kinetic_energy_percent": {"O": 99}}, {"branches": 1, "range_cm-1": [694, 696], "kinetic_energy_percent": {"O": 100}}], "zero_point_energy_meV_per_atom": 48.3, "vibrational_free_energy_meV_per_atom": {"50 K": 48, "100 K": 45, "200 K": 32, "298 K": 10, "600 K": -98, "1000 K": -299}, "vibrational_entropy_J_per_K_mol_atoms": {"50 K": 2.2, "100 K": 7.5, "200 K": 17.8, "298 K": 25.8, "600 K": 41.8, "1000 K": 54.2}, "isochoric_heat_capacity_J_per_K_mol_atoms": {"50 K": 4.7, "100 K": 11.0, "200 K": 18.4, "298 K": 21.4, "600 K": 23.9, "1000 K": 24.6}, "isochoric_specific_heat_at_298_K_J_per_g_K": 0.337, "mean_on_site_force_constant_N_per_m": {"La": 146, "Ta": 306, "O": 122}, "rms_displacement_along_one_axis_at_298_K_Å": {"La": 0.079, "Ta": 0.066, "O": 0.093}, "rms_displacement_along_one_axis_at_0_K_Å": {"La": 0.034, "Ta": 0.029, "O": 0.061}, "rms_displacement_by_axis_at_298_K_Å": {"La": {"c": 0.075, "perpendicular to c": 0.081}, "Ta": {"c": 0.066, "perpendicular to c": 0.067}, "O": {"c": 0.093, "perpendicular to c": 0.093}}}, "structure": {"cell": {"a": 10.33, "c": 9.916}, "sites": [["La", "18f", 0.0526, 0.2602, 0.6536], ["Ta", "3a", 0, 0, 0], ["O", "18f", 0.0391, 0.2275, 0.404], ["O", "18f", 0.0407, 0.1833, 0.8934]], "relaxed_in": "r²SCAN", "starting_structure": "a calculated one from the Alexandria database"}, "ground_state": {"method": "r²SCAN", "program": "dft", "energy_above_hull_meV_per_atom": 50, "magnetic_order": "ferromagnetic"}, "notes_on_the_results": {"notes": ["The zone's boundary is listed only where a wave doubles the cell. The softest mode there has 72% of its kinetic energy on La, 17% on Ta and 10% on O, and moves the atoms mostly perpendicular to c. La moves furthest.", "It's calculated as a metal, without LO–TO splitting, so if the real crystal has a gap, the top of each band of modes may be too low.", "The forces are those of its calculated ferromagnetic order at 0 K.", "The remaining notes are on the crystal's structure and ground state.", "The ground state's Fermi level lies less than 0.1 eV below a gap of about 4.3 eV, with 1 hole between them for every 19 atoms. The crystal's carriers and moments are those of holes in its anions' p bands. A functional without exact exchange spreads such holes too far, and so can a hybrid on the same symmetric structure. A real crystal would probably trap them, on single anions or in bonds between two, and not be a magnetic metal."]}, "run_times": {"this_property": ["r²SCAN single point, 92 runs (spin-polarised): from 38 s (19 atoms, 432 k-points) to 5.1 min (38 atoms, 216 k-points) on 16 vCPUs, summing to 5.2 h.", "phonopy, phonon spectrum and thermal properties from given force constants (19 atoms): 2 s on 4 vCPUs (AMD EPYC).", "phonopy, phonon density of states from given force constants (19 atoms): 2 s on 4 vCPUs (AMD EPYC).", "phonopy, phonon dispersion from given force constants (19 atoms): 2 s on 4 vCPUs (AMD EPYC).", "Together these used 84 vCPU-hours."]}}